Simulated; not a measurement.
{"film": "amorphous In–Ga–Zn oxide (In:Ga:Zn = 1:4:1)", "defect": "one H in an oxygen vacancy", "method": "Plane-wave PAW DFT in VASP 6.6.1, with the potentials In_d, Ga_d_GW, Zn, O and H, at 450 eV, in a periodic amorphous cell of about 72 metal atoms, made self-consistent at the one k-point (¼, ¼, ¼). Each run begins with a rough one in PBEsol, which in a charged cell gives a BRMIX warning, as it starts from neutral atoms. Every run is a single point at a structure that r²SCAN relaxed in our DFT code, in a cell that a learned potential had quenched. A defect's structure is a minimum from a search about one site. It needn't be the lowest there, nor its charge the stable one. The cell has one defect for about 100 O, and a uniform background cancels any charge. Its O are matched to the perfect film's by the least movement, which also names any vacant site, and a distance from the defect is from the nearest of that site and its H. r²SCAN and LAK are meta-GGAs, and HSE06 is a screened hybrid. A hyperfine coupling, as ESR or ENDOR sees it, is between the cell's one unpaired electron and a nucleus, with the atoms at rest, scalar relativity and no spin–orbit coupling. It has an isotropic (Fermi contact) part and a dipolar one, and its principal values include both. The core's polarisation is included for O, and left out for the metals. The nuclear g-factors are 5.586 for ¹H, −0.758 for ¹⁷O, 1.231 for ¹¹⁵In, 1.344 for ⁶⁹Ga and 0.350 for ⁶⁷Zn, from PySCF's table. An atom's spin is that within its own sphere, so the atoms' spins add up to less than one, and H's small sphere holds only about 37% of a neutral H atom's. The spread is the share of the atoms over which the spin lies, by the participation ratio of their spins' sizes. The pattern's standard deviation is that in field of all the ESR lines together, resolved splittings included, from the couplings of all the cell's In, Ga and H, taken as those isotopes, over all directions, at a g of 2 and in a much greater field. It isn't one line's width, and where one nucleus gives most of it, ESR may see separate lines. In, Ga and Zn count as bonded to O within 2.65, 2.35 and 2.5 Å, and to H within 2.45, 2.2 and 2.25, and H to O within 1.3.", "film's_making": "The film is modelled by 8 cubic, periodic and stoichiometric cells of 174 atoms, with no surface and no hydrogen of their own. A learned potential cooled each from a melt, at 10 K/ps from 1,900 to 700 K, at no pressure. r²SCAN relaxed the cells to zero pressure, though a cube keeps a shear stress of about 1 GPa, and aged them: it put a vacancy (neutral, and +2) or a proton at each O, or a hydride beside each metal atom, relaxed, undid that and relaxed again, and kept any form that was over 0.04 eV lower with no O–O or metal–metal bond. A wider search can still find lower ones. A sputtered or ALD film isn't made so, and its structure may differ.", "known_errors": "Such a form is almost never the stable one, and many sites have none. Of about 2,100, 99% lay over the mean of the two neighbouring charges in HSE06, and a neutral H atom by 1.7 to 3.2 eV. In eight small radicals in r²SCAN, each element's largest principal values were on average within 3% of those of PySCF with all electrons. In another, whose spin lies in a p orbital of O, r²SCAN's isotropic part there was 50% too large, and HSE06's 4%. At a Zn with spin in its d shell, the core's term that is left out can exceed the isotropic coupling. In six defects' cells in r²SCAN, four k-points moved the largest isotropic coupling by at most 3%, though in three the gap closed, so a larger cell, which wasn't tried, might not hold the electron so. LAK's and HSE06's values are at r²SCAN's structure, and would differ at their own. No second code has repeated a film.", "lab_check": "Against the largest principal values at ten nuclei, of interstitial Zn in ZnSe, H in CaF₂, muonium in MgO and the radicals ZnH, GaO and InO, HSE06's median miss was 5%, with eight within 30%, which passes our bars of 15% and three quarters. r²SCAN's was 5%, and LAK's 6%. But the only Ga and In among them, in GaO and InO, were 46 and 68% too small in HSE06, 30 and 44% in r²SCAN, and 10 and 12% in LAK. We found no measured coupling of a vacancy, or in a film.", "series": "Hyperfine couplings: single H atoms in oxygen vacancies in amorphous In–Ga–Zn oxide (In:Ga:Zn = 1:4:1)", "cell": {"name": "cell 7, site 170", "atoms_with_no_defect": "In12 Ga48 Zn12 O102", "side_Å": 12.89, "film's_density_g/cm³": 5.53}, "charge": "0", "hydrogen_is": "H on metal", "metals_about_the_vacant_site_in_the_perfect_film": "Ga2Zn", "atoms_within_4_Å_of_the_defect_or_described_below,_by_their_numbers_in_this_cell,_xyz_in_Å": "the vacant site: -0.31 -0.09 0.10; H 173: 0.00 0.00 0.00; Ga 27: 1.34 0.31 -0.82; Ga 22: -1.76 0.93 0.57; Zn 67: -0.58 -1.95 0.98; O 158: 0.91 -1.21 2.14; O 148: 0.83 0.80 -2.56; O 155: -1.75 2.14 -0.90; O 149: -1.97 -2.33 -0.46; O 115: 2.69 -0.99 -0.56; O 87: 2.23 1.90 -0.56; O 116: -1.84 1.82 2.19; O 79: -3.52 0.50 0.10; O 103: 0.68 -3.33 0.15; O 130: 0.12 -2.11 -2.70; Zn 68: -1.19 1.60 -2.82; In 7: 2.43 -2.29 1.17; Zn 66: -3.79 -1.32 -0.15; Ga 49: -1.54 -2.77 -2.26; O 108: -1.58 -3.03 2.24; In 8: 1.69 -3.10 -1.70; Zn 60: -0.50 3.26 2.18; O 74: -0.13 3.92 0.40; Ga 45: 0.51 -0.98 3.90; In 0: 1.87 2.76 -2.55", "about_this_form": ["In r²SCAN this form's highest filled level lies over the conduction edge or within 0.3 eV of it, so in a larger cell the band may take its electrons."], "electrons": "one more than O²⁻, OH⁻, H⁻ and H₂ need", "spin's_spread": {"r²SCAN": 0.032, "LAK": 0.033, "HSE06": 0.029}, "atom_with_the_most_spin_in_its_sphere": {"r²SCAN": "Ga 22", "LAK": "Ga 22", "HSE06": "Ga 22"}, "nuclei,_which_are_any_H_and_the_atoms_with_the_most_spin_or_contact_density": [{"nucleus": "¹H of atom 173", "neighbours_(and_how_many_O_each_metal_has)": "Ga at 1.60 Å (3 O), Ga at 2.07 Å (3 O); nearest O at 2.62 and 2.81 Å", "spin_in_s,_p_and_d": {"r²SCAN": "-0.005 0.007 0.000", "LAK": "-0.011 0.007 0.000", "HSE06": "-0.006 0.007 0.000"}, "isotropic_coupling_MHz": {"r²SCAN": -20.2, "LAK": -42.7, "HSE06": -22.8}, "principal_values_MHz": {"r²SCAN": [9.3, -34.9, -35.0], "LAK": [-11.2, -58.5, -58.5], "HSE06": [8.2, -38.3, -38.5]}}, {"nucleus": "⁶⁹Ga of atom 22", "neighbours": "O at 1.85, 1.88 and 1.90 Å; H at 2.07 Å; nearest metal Ga at 2.92 Å", "from_the_defect_Å": 1.83, "in_the_perfect_film": "O at 1.83, 1.83, 1.85 and 1.85 Å; nearest metal Ga at 2.88 Å", "moved_from_there_Å": 0.23, "spin_in_s,_p_and_d": {"r²SCAN": "0.138 0.101 0.002", "LAK": "0.146 0.103 0.000", "HSE06": "0.145 0.104 0.005"}, "isotropic_coupling_MHz": {"r²SCAN": 2742, "LAK": 2910, "HSE06": 2840}, "principal_values_MHz": {"r²SCAN": [2678, 2681, 2867], "LAK": [2841, 2845, 3046], "HSE06": [2772, 2775, 2971]}}, {"nucleus": "⁶⁹Ga of atom 27", "neighbours": "O at 1.85, 1.88 and 1.89 Å; H at 1.60 Å; nearest metal In at 3.04 Å", "from_the_defect_Å": 1.6, "in_the_perfect_film": "O at 1.82, 1.85, 1.88 and 1.88 Å; nearest metal In at 3.06 Å", "moved_from_there_Å": 0.11, "spin_in_s,_p_and_d": {"r²SCAN": "0.063 0.048 0.001", "LAK": "0.067 0.051 0.000", "HSE06": "0.064 0.048 0.002"}, "isotropic_coupling_MHz": {"r²SCAN": 1260, "LAK": 1322, "HSE06": 1256}, "principal_values_MHz": {"r²SCAN": [1230, 1231, 1320], "LAK": [1290, 1291, 1385], "HSE06": [1226, 1226, 1317]}}, {"nucleus": "¹⁷O of atom 116", "neighbours_(and_how_many_O_each_metal_has)": "Ga at 1.84 Å (4 O), Ga at 1.85 Å (3 O), Zn at 1.97 Å (4 O)", "from_the_defect_Å": 3.22, "in_the_perfect_film": "Ga at 1.83 Å (4 O), Ga at 1.84 Å (4 O), Zn at 1.99 Å (4 O)", "moved_from_there_Å": 0.11, "spin_in_s,_p_and_d": {"r²SCAN": "0.007 0.060 0.000", "LAK": "0.007 0.064 0.000", "HSE06": "0.008 0.058 0.000"}, "isotropic_coupling_MHz": {"r²SCAN": -66.8, "LAK": -67.9, "HSE06": -66.3}, "principal_values_MHz": {"r²SCAN": [-54.3, -54.7, -91.5], "LAK": [-55.7, -55.9, -91.9], "HSE06": [-53.7, -54.4, -90.8]}}, {"nucleus": "¹⁷O of atom 79", "neighbours_(and_how_many_O_each_metal_has)": "Zn at 1.86 Å (4 O), Ga at 1.86 Å (5 O), Ga at 1.88 Å (3 O)", "from_the_defect_Å": 3.26, "in_the_perfect_film": "Ga at 1.85 Å (4 O), Zn at 1.85 Å (4 O), Ga at 1.87 Å (5 O)", "moved_from_there_Å": 0.2, "spin_in_s,_p_and_d": {"r²SCAN": "0.008 0.052 0.000", "LAK": "0.008 0.055 0.000", "HSE06": "0.008 0.051 0.000"}, "isotropic_coupling_MHz": {"r²SCAN": -75.6, "LAK": -76.1, "HSE06": -73.6}, "principal_values_MHz": {"r²SCAN": [-64.9, -65.1, -96.8], "LAK": [-65.6, -66.0, -96.7], "HSE06": [-62.5, -63.1, -95.3]}}, {"nucleus": "⁶⁷Zn of atom 67", "neighbours": "O at 1.94, 2.02, 2.03 and 2.04 Å; nearest metal In at 3.03 Å", "from_the_defect_Å": 2.08, "in_the_perfect_film": "O at 1.95, 2.02, 2.04, 2.09 and 2.10 Å; nearest metal In at 3.00 Å", "moved_from_there_Å": 0.09, "spin_in_s,_p_and_d": {"r²SCAN": "0.007 0.009 0.010", "LAK": "0.005 0.008 0.011", "HSE06": "0.008 0.011 0.009"}, "isotropic_coupling_MHz": {"r²SCAN": 30.8, "LAK": 24.4, "HSE06": 33.3}, "principal_values_MHz": {"r²SCAN": [27.3, 28.3, 36.8], "LAK": [20.7, 21.8, 30.8], "HSE06": [29.8, 30.6, 39.4]}}, {"nucleus": "¹¹⁵In of atom 0", "neighbours": "O at 2.11, 2.14, 2.19, 2.21, 2.33 and 2.45 Å; nearest metal Ga at 3.04 Å", "from_the_defect_Å": 4.19, "in_the_perfect_film": "O at 2.11, 2.14, 2.21, 2.22, 2.32 and 2.48 Å; nearest metal Ga at 3.06 Å", "moved_from_there_Å": 0.04, "spin_in_s,_p_and_d": {"r²SCAN": "0.002 0.000 0.000", "LAK": "0.002 0.000 0.000", "HSE06": "0.002 0.000 0.000"}, "isotropic_coupling_MHz": {"r²SCAN": 62.0, "LAK": 51.3, "HSE06": 53.0}, "principal_values_MHz": {"r²SCAN": [61.4, 61.5, 63.1], "LAK": [50.7, 50.8, 52.3], "HSE06": [52.3, 52.5, 54.1]}}], "ESR_pattern's_standard_deviation_mT": {"whole": {"r²SCAN": 121.0, "LAK": 128.0, "HSE06": 124.3}, "without_the_nucleus_that_adds_most": {"r²SCAN": 51.4, "LAK": 53.4, "HSE06": 50.7}}, "run_times": ["r²SCAN single point with spin, and hyperfine couplings, in VASP (174 atoms): 1,910 s on 16 vCPUs (AMD EPYC).", "LAK single point with spin, and hyperfine couplings, in VASP (174 atoms): 3,077 s on 16 vCPUs (AMD EPYC).", "HSE06 single point with spin, and hyperfine couplings, in VASP (174 atoms): 3,998 s on 32 vCPUs (Intel Xeon)."]}